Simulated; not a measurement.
{"formula": "KCu3S2", "space_group": "C2/m", "property": "lattice thermal conductivity", "of": {"temperature_K": 600}, "method": {"name": "the phonons' Boltzmann equation with three-phonon, four-phonon and isotope scattering, and wave-like tunnelling between branches, on forces from r²SCAN", "program": "The DFT code, phono3py 4.13 and FourPhonon 1.3, with our own scripts for the force constants", "known_error": "In our tests near 300 K, some in PBEsol, crystals that were too anharmonic for this method or had imaginary modes came out at 0.3 to 4 times the measured value."}, "notes": ["An element's sites are numbered in the order in which the structure lists them.", "Wavevectors q are in the reciprocal axes of the conventional cell.", "The remaining notes are on the crystal's structure and ground state.", "A real form can lie above another if it is made at high pressure or temperature. DFT can also misrank two forms, as r²SCAN puts rutile above anatase, and hcp Co above bcc.", "r²SCAN puts Cu's and Ag's filled d levels too high, so such a compound's gap is typically 0.6 to 1.1 eV too narrow, and can close."], "caution": "Some of these results are doubtful; see the notes after them.", "structure": {"cell": {"a": 14.52, "b": 3.869, "c": 8.246, "beta": 113.04}, "sites": [["K", "4i", 0.1338, 0, 0.0434], ["Cu", "4i", 0.0649, 0, 0.4115], ["Cu", "4i", 0.31, 0, 0.5799], ["Cu", "4i", 0.4061, 0, 0.3614], ["S", "4i", 0.1935, 0, 0.691], ["S", "4i", 0.4774, 0, 0.7589]], "relaxed_in": "r²SCAN", "starting_structure": "a measured one from the Crystallography Open Database"}, "values": {"conductivity_W_per_m_K": null}, "ground_state": {"method": "r²SCAN", "program": "dft", "energy_above_hull_meV_per_atom": 23, "magnetic_order": "none"}, "notes_on_the_results": {"notes": ["The conductivity isn't settled, since in displacements as large as thermal motion's at 600 K the cubic forces are 44.7% of the harmonic ones, and we trust force constants of the lattice at rest only up to 30%. The fitted force constants give no imaginary phonon.", "Its phonons' widths are on average 30.0% of their frequencies, counting none as over 100%, where we trust this perturbation theory only up to 8%. Without four-phonon scattering, whose calculated rates are unsure once they are so high, the mean width would be 15.5%. The solution itself came to 0.40 W/(m K), as a mean over directions. That and the figures below may be far off, and count as no values. In our tests, crystals that were too anharmonic mostly came out at 0.4 to 0.9 times their measured conductivities, but CuI at 4 times. The force constants were fitted to the forces in 118 randomly displaced supercells, with Born charges found by perturbation theory with r²SCAN.", "By direction, the solution came to 0.43 W/(m K) along a, 0.46 along b and 0.29 along c, and its principal values are 0.29, 0.45 and 0.46. The lowest lies 7° from c.", "The heat capacity is 2.30 MJ/(m³ K). In displacements as large as classical thermal motion's, the cubic forces are 45% of the harmonic ones. The strongest bonds set that figure, which says little of a loosely held atom. Over all the modes, most of which carry little heat, the phonons' widths are on average 30.0% of their frequencies, and would be 15.5% without four-phonon scattering. Four-phonon collisions make 36% of the scattering of those that carry the heat.", "Half of the heat is carried by phonons below 37 cm⁻¹, and nine tenths below 205, in a spectrum that reaches 328. Half is carried by free paths of over 2.5 nm, in modes that hold 0.42% of the heat capacity. Half is carried by phonons that are faster than 2.0 km/s, and half by those that live longer than 1.1 ps. These medians follow whichever modes still carry the heat, so more scattering can raise them.", "By frequency, in steps of 25 cm⁻¹ from zero, the shares of the heat are 27, 40, 8, 5, 5, 3, 0, 1, 3 and 4%, with 4% above 250. By branch, counted from the lowest at each wavevector, the first 6 carry 19, 27, 23, 1, 2 and 1%, and the other 30 together 27%.", "These are the 8 modes with the largest shares of the heat on this mesh of 630 wavevectors, each with its number of equivalent wavevectors, its frequency, speed and lifetime, and their joint share: branch 3 at q = (0, 0, 1/7), ×2, 24 cm⁻¹, 3.7 km/s, 6.5 ps, 6.6%; branch 3 at q = (1/3, 0, 0), ×2, 37 cm⁻¹, 4.2 km/s, 2.3 ps, 3.8%; branch 2 at q = (1/3, 1/15, −1/7), ×4, 26 cm⁻¹, 2.9 km/s, 2.2 ps, 2.7%; branch 3 at q = (1/3, 0, −1/7), ×2, 38 cm⁻¹, 4.3 km/s, 1.3 ps, 2.3%; branch 2 at q = (1/3, 1/15, 0), ×4, 27 cm⁻¹, 2.5 km/s, 2.6 ps, 2.2%; branch 2 at q = (1/3, 0, 0), ×2, 19 cm⁻¹, 2.4 km/s, 3.9 ps, 2.2%; branch 2 at q = (0, 1/15, 1/7), ×4, 19 cm⁻¹, 2.1 km/s, 3.7 ps, 2.1%; branch 2 at q = (0, 0, 1/7), ×2, 13 cm⁻¹, 2.2 km/s, 5.6 ps, 2.1%. The modes nearest Γ also stand for the longer waves that the mesh misses, so their shares, and those of the lowest frequencies, depend on the mesh. The four-phonon rates are sampled at random, so the lifetime and share of a mode that is scattered mostly that way can be far off.", "It would be 26% higher without four-phonon scattering, the same with one isotope of each element, and the same by relaxation times, which treat every collision as resisting the flow. Tunnelling between modes gives 65% of it, or 0.26 W/(m K), which is left out of the shares of the heat above. Our own correction for the longest sound waves, which phono3py's mesh samples poorly, gives 6% of the conductivity. In grains of 100 nm, whose walls scatter every phonon, it is 0.39 W/(m K), or 98% as much. That includes 0.26 W/(m K) of tunnelling, which was calculated again with the walls' scattering added to the modes' widths. Of the heat in those grains, tunnelling aside, half is carried below 37 cm⁻¹ and nine tenths below 210, and the lowest three branches carry 67%. With tunnelling, the conductivity within such a grain is 0.43 W/(m K) along a, 0.45 along b and 0.28 along c. Tunnelling isn't calculated again for the mean values without four-phonon scattering and with one isotope of each element, but is held at 0.26 W/(m K).", "By the fitted force constants, the lowest optical mode at Γ is 50 cm⁻¹, moving the atoms mostly along b, with 73% of its kinetic energy on Cu (54% on Cu3 and 18% on Cu1) and 23% on S (14% on S1); and the lowest mode of the waves that double the cell, at q = (1, 0, 1/2), is 27 cm⁻¹, moving the atoms mostly along b, with 73% of its kinetic energy on Cu (28% on Cu3 and 24% on Cu1) and 18% on S (10% on S2). Under 40 cm⁻¹ the fit can be off by tens of cm⁻¹, and can hide a weak instability. A mode can be low because its atoms are heavy, so these shares needn't show which atom is held most loosely.", "At 600 K its phonons are strongly damped. Heat then also shifts their frequencies, which is left out, and can change the value by a third or more.", "A separate calculation of its harmonic spectrum, by frozen waves, found no imaginary mode at its own wavevectors.", "The remaining notes are on the crystal's structure and ground state.", "The crystal lies 23 meV per atom above another structure of this formula, one built by analogy with a form of CsCu₃S₂, in space group P-3m1."]}, "run_times": {"this_property": ["Drawing of randomly displaced supercells: 1 s on 4 vCPUs (AMD EPYC).", "r²SCAN single point, 94 runs: from 9 s (48 atoms, 2×2×2 k-mesh) to 32 s (60 atoms, 18 k-points) on 16 vCPUs (AMD EPYC), summing to 24 min.", "r²SCAN single point, 28 runs (36 atoms): from 12 s (2×2×2 k-mesh) to 49 s (12 k-points) on 4 vCPUs, summing to 13 min.", "r²SCAN DFPT permittivity and Born charges with their ground state (12 atoms, 108 k-points, 450-point k-mesh for the density and further k-points of its own for the field's response): 3.0 min on 16 vCPUs (AMD EPYC).", "phono3py and FourPhonon, phonon Boltzmann transport with three-phonon scattering and randomly sampled four-phonon processes, after a fit of force constants to given forces (12 atoms, 630 three-phonon q-points): 4.8 min on 16 vCPUs (AMD EPYC).", "Together these used 9.4 vCPU-hours."]}}